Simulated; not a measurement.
{"formula": "CrSb2", "space_group": "Pnnm", "property": "relaxed structure and ground state", "method": {"name": "r²SCAN+D4", "program": "dft", "in_general": "The crystal is relaxed with density functional theory in a plane-wave PAW code, using r²SCAN+D4, with spin. That is r²SCAN, a meta-GGA functional, with the D4 correction for dispersion forces. DFT starts from a learned potential's guess (PET-MAD or PET-OMat) where that lies near the starting structure, and from the starting structure too where the guess goes far. A few collinear magnetic orders are tried wherever a moment survives, and the relaxation keeps the starting symmetry unless such an order lowers it. All this is at 0 K, for perfectly ordered crystals, without zero-point energy, spin–orbit coupling or a Hubbard U. D4 adds an attraction between pairs of atoms, whose strength goes by their elements, their numbers of neighbours and their estimated charges, and a term for triples. For many elements the pairs' strength can change abruptly with the number of neighbours, which put steps of up to 40 meV per atom in the energies of their measured crystals as we scaled the cells. Such steps turned up with Be, Na, Mg, K, Ca, Cr, Mn, Fe, Co, Ni, Rb, Sr, Tc, Ru, Pd, In, Sn, Cs, Ba, Eu, Re, Os, Tl and Pb, though seldom with some of them. Smaller ones, of up to about 7 meV per atom, also turned up with some of the other elements, most often Mo and W.", "caveats": ["In our tests, without D4, r²SCAN made most magnetic metals' net moments too large, a few by over half. A weak moment can be several times too large, and even a large one may not be real.", "r²SCAN puts the magnetic metals Cr, Fe and Co too low in energy beside many of their compounds, so one that has been made can seem unstable, most of all where that element is among its competing phases. In our tests, the formation energies of CoSb, Co₂P, Zr₂Co, HfCo₂, FeGe, FeSi and Cr₃Si lay about 0.1 to 0.2 eV per atom above measured ones, but those of Pt's alloys with Cr or Fe (CrPt₃, FePt, FePt₃ and Fe₃Pt) lay about as far below."]}, "notes": ["r²SCAN puts the magnetic metals Cr, Fe and Co too low in energy beside many of their compounds, so one that has been made can seem unstable, most of all where that element is among its competing phases. In our tests, the formation energies of CoSb, Co₂P, Zr₂Co, HfCo₂, FeGe, FeSi and Cr₃Si lay about 0.1 to 0.2 eV per atom above measured ones, but those of Pt's alloys with Cr or Fe (CrPt₃, FePt, FePt₃ and Fe₃Pt) lay about as far below.", "In our tests, without D4, r²SCAN made most magnetic metals' net moments too large, a few by over half. A weak moment can be several times too large, and even a large one may not be real.", "The dispersion term of r²SCAN+D4 can change abruptly with an atom's number of neighbours. As we scaled measured crystals' cells, this put steps of up to 41 meV per atom in the energies of some with Cr. We didn't check this crystal or its elements' references for such a step. One could make its cell and energy wrong."], "structure": {"cell": {"a": 6.053, "b": 6.914, "c": 3.302}, "sites": [["Cr", "2a", 0, 0, 0], ["Sb", "4g", 0.1771, 0.3645, 0]], "relaxed_in": "r²SCAN+D4", "starting_structure": "a measured one from the Crystallography Open Database", "before_relaxation": {"space_group": "Pnnm", "cell": {"a": 6.027, "b": 6.874, "c": 3.272}, "sites": [["Cr", "2a", 0, 0, 0], ["Sb", "4g", 0.1764, 0.3638, 0]]}}, "values": {"volume_Å3_per_atom": 23.03, "density_g_per_cm3": 7.1, "formation_energy_eV_per_atom": -0.112, "band_gap_eV": 0.0, "magnetic_order": "antiferromagnetic", "net_spin_moment_μB_per_formula_unit": 0.0, "largest_atomic_spin_moment_μB": 3.04}, "measured": ["Measured at an unlisted temperature: a = 6.027 Å, b = 6.874 Å and c = 3.272 Å (Acta Chemica Scandinavica A 33, 469, 1979; COD 9012573). The relaxed volume is 1.9% larger. In the measured cell, the relaxed fractional coordinates put every atom within 0.01 Å of its measured place."], "notes_on_the_results": {"notes": ["Relaxed CrSb₂: space group Pnnm, 6 atoms in the primitive cell, 23.03 Å³ per atom, 7.10 g/cm³", "Neighbours: Cr has 6 Sb (4 at 2.72 and 2 at 2.74 Å) and 2 Cr at 3.30 Å. Sb has 3 Cr (2 at 2.72 and 1 at 2.74 Å) and 1 Sb at 2.85 Å.", "Formation energy: −0.112 eV per atom, from antiferromagnetic bcc Cr (space group Im-3m) and rhombohedral Sb (space group R-3m).", "Magnetism: antiferromagnetic, with no net moment. Spins are opposed in all of the Cr–Cr pairs at 3.30 Å. The spins form alternating (011) layers, 3.0 Å apart. The moments within atomic spheres, whose radii are about 0.4 of each atom's shortest bond and so grow with it, are Cr ±3.04, Sb ±0.06 μB.", "This is the lowest state found from 14 collinear starts. On the structure relaxed from parallel spins, rougher runs with fewer k-points give the states these energies in meV per Cr, by the share of Cr–Cr pairs that are opposed: this order (all at 3.40 Å, none at 6.02 Å and all at 6.91 Å), −63; all at 3.40 Å, none at 6.02 Å and 5/6 at 6.91 Å, −56; all at 3.40 Å, half at 6.02 Å and 2/3 at 6.91 Å, −55; all at 3.40 Å, all at 6.02 Å and 1/3 at 6.91 Å, −54; parallel, 0. With each relaxed and with the full k-points, this state lies 83 meV per Cr below parallel spins. The list leaves out further states, from −51 up.", "This order strains the crystal by up to 0.3% and shifts atoms by up to 0.02 Å, which is averaged out in the structure above.", "Band gap (r²SCAN+D4): none, as the valence and conduction bands overlap, by at least 0.33 eV. The density of states at the Fermi level, averaged over about 0.1 eV, is 0.23 per eV per atom."]}, "run_times": {"this_calculation": ["r²SCAN+D4 single point, 15 runs (spin-polarised): from 9 s (6 atoms, 60 k-points) to 1.8 min (12 atoms, 128 k-points, light settings) on 4 vCPUs, summing to 10 min.", "r²SCAN+D4 single point, 12 runs (spin-polarised): from 10 s (12 atoms, 135 k-points, light settings) to 2.2 min (24 atoms, 160 k-points) on 16 vCPUs, summing to 7.0 min.", "r²SCAN+D4 relaxation, 4 runs (spin-polarised): from 60 s (12 atoms, 128 k-points, 7 steps) to 5.0 min (24 atoms, 81 k-points, 7 steps) on 16 vCPUs, summing to 9.0 min.", "r²SCAN+D4 single point with band energies, 2 runs (12 atoms, 320 k-points, spin-polarised): 24 s (bands at 28 k-points) and 56 s (bands at 260 k-points) on 16 vCPUs (AMD EPYC).", "Together these used 5.3 vCPU-hours."]}}